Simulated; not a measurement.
{"formula": "Cs2BeHfTe4", "space_group": "Fddd", "property": "electric field gradients and quadrupole couplings", "method": {"name": "r²SCAN+rVV10", "program": "dft", "known_error": "In our tests on 74 crystals, 83 quadrupole couplings of various elements lay typically 10% from the measured ones, and within 25% four times in five, though small ones can be far off."}, "notes": ["The gradients are for atoms at rest. Vzz is the tensor's principal value of largest size. A coupling is the size of eQVzz/h, for the isotope's tabulated quadrupole moment Q (Stone, IAEA, INDC(NDS)-0833, 2021).", "Spin–orbit coupling is left out, which can move the gradients at and beside Hf and Te. In our tests it moved some heavy elements' by next to nothing, and Bi's in Bi₂Se₃ by over half.", "The remaining notes are on the crystal's structure and ground state.", "The gap in r²SCAN+rVV10 is typically 20 to 30% too narrow, by our tests."], "structure": {"origin_choice": 2, "cell": {"a": 6.284, "b": 15.083, "c": 27.156}, "sites": [["Cs", "16g", 0.125, 0.125, 0.4468], ["Be", "8a", 0.125, 0.125, 0.125], ["Hf", "8b", 0.125, 0.125, 0.625], ["Te", "32h", 0.1026, 0.2778, 0.3207]], "relaxed_in": "r²SCAN+rVV10", "starting_structure": "a calculated one from the Alexandria database"}, "values": {"sites": {"Cs": {"Vzz_1e21_V_per_m2": 4.16, "asymmetry": 0.67, "isotope": "133Cs", "quadrupole_coupling_size_MHz": 0.345, "highest_NQR_line_MHz": 0.07}, "Be": {"Vzz_1e21_V_per_m2": -0.066, "asymmetry": 0.19, "Vzz_axis": "along a", "isotope": "9Be", "quadrupole_coupling_size_MHz": 0.085, "highest_NQR_line_MHz": 0.043}, "Hf": {"Vzz_1e21_V_per_m2": -5.73, "asymmetry": 0.54, "isotope": "177Hf", "quadrupole_coupling_size_MHz": 467, "highest_NQR_line_MHz": 97.0}, "Te": {"Vzz_1e21_V_per_m2": 18.6, "asymmetry": 0.16}}}, "ground_state": {"method": "r²SCAN+rVV10", "program": "dft", "energy_above_hull_meV_per_atom": 32, "magnetic_order": "none"}, "run_times": {"this_property": ["r²SCAN+rVV10 single point with electric field gradients (16 atoms, 81 k-points): 31 s on 16 vCPUs (Intel Xeon)."]}}